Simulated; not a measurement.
{"formula": "LaCuZn11", "space_group": "C2/m", "property": "Bader charges", "method": {"name": "r²SCAN, with Bader's analysis of the density", "program": "our DFT code", "known_error": "In our tests on over 100 crystals, our DFT code's and VASP's mean charges of an element differed by 0.01 e in the median, and by about 0.3 e at most, in perchlorates, where our DFT code's match a calculation with all the electrons."}, "notes": ["Sites are numbered by element in the order of the structure's list, and are given only where an element's atoms differ by 0.05 e or more.", "A Bader charge is not an oxidation state: in a salt it's usually smaller, and in an alloy it also counts how the atoms share the space.", "Our own script averages the atoms' charges, and gives any maximum of the density on a bond between two like atoms of a non-metal or metalloid to those atoms.", "Electrons between the atoms, as in an electride, count as an atom's unless the density has a maximum there."], "structure": {"cell": {"a": 5.042, "b": 12.619, "c": 6.8, "beta": 111.55}, "sites": [["La", "2a", 0, 0, 0], ["Cu", "2d", 0, 0.5, 0.5], ["Zn", "2c", 0, 0, 0.5], ["Zn", "4e", 0.25, 0.25, 0], ["Zn", "8j", 0.1114, 0.3877, 0.2302], ["Zn", "8j", 0.1882, 0.1765, 0.3593]], "relaxed_in": "r²SCAN", "starting_structure": "a calculated one from the Alexandria database"}, "values": {"mean_charges_e": {"La": 1.37, "Cu": -0.31, "Zn": -0.1}, "charges_of_unlike_sites_e": {"Zn1": -0.08, "Zn2": -0.15, "Zn3": -0.14, "Zn4": -0.03}, "mean_basin_volumes_Å3": {"La": 21.6, "Cu": 14.0, "Zn": 15.1}}, "ground_state": {"method": "r²SCAN", "program": "our DFT code", "energy_above_hull_meV_per_atom": 46, "magnetic_order": "none"}, "run_times": {"this_property": ["Our DFT code, r²SCAN single point with Bader charges (13 atoms, 450 k-points): 25 s on 16 vCPUs (AMD EPYC)."]}}